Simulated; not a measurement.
{"formula": "Ni14GaGe", "space_group": "P4/mmm", "property": "magnetocrystalline anisotropy and orbital moments", "method": {"name": "r²SCAN with spin–orbit coupling, in the projected form, by second variation, summed by tetrahedra, without the spins' canting", "program": "dft", "known_error": "On 20 ferromagnetic metals in our tests, given their measured structures and orders, it had the measured easy direction for 16 and the anisotropy constant within a factor of two for 10, but another order can reverse its sign. r²SCAN has no unique form for spins that can tilt. On 60 random magnets with small cells, in the DFT code but with smearing, older PAW data and coarser k-meshes, the spin–orbit part in its multicollinear form, which we trust less, differed from the projected form's by a median of 21%, and had the other sign for 6."}, "notes": ["The anisotropy field is 2K/M, the magnetic hardness is √(K/μ₀M²), and the bound on the energy product is for a coercivity as large as that field.", "The anisotropy is for 0 K, and includes the dipolar energy. We haven't tested the orbital moments against measurements.", "An element's sites are numbered as they come in the structure.", "The remaining notes are on the crystal's structure and ground state.", "r²SCAN can give a metal moments that are too large, or that the real one lacks, and can choose the wrong order."], "values": {"anisotropy_constant_MJ_per_m3": 0.14, "anisotropy_energy_meV_per_magnetic_atom": 0.013, "easy_axis": "c", "direction_is_clear_of_the_k_point_error": true, "anisotropy_field_T": 0.62, "magnetic_hardness_parameter": 0.74, "bound_on_the_energy_product_kJ_per_m3": 63, "spin_magnetisation_T": 0.56, "orbital_moments_μB": {"spins along c": {"Ni1": 0.069, "Ni2": 0.071, "Ni3": 0.017, "Ni4": 0.048, "Ni5": 0.04}, "spins along a": {"Ni1": 0.08, "Ni2": 0.08, "Ni3": 0.026, "Ni4": 0.049, "Ni5": 0.036}}}, "structure": {"cell": {"a": 4.974, "c": 6.999}, "sites": [["Ni", "1a", 0, 0, 0], ["Ni", "1c", 0.5, 0.5, 0], ["Ni", "2e", 0, 0.5, 0.5], ["Ni", "2f", 0, 0.5, 0], ["Ni", "8r", 0.2504, 0.2504, 0.2447], ["Ga", "1b", 0, 0, 0.5], ["Ge", "1d", 0.5, 0.5, 0.5]], "relaxed_in": "r²SCAN", "starting_structure": "a calculated one from the Alexandria database"}, "ground_state": {"method": "r²SCAN", "program": "dft", "energy_above_hull_meV_per_atom": 29, "magnetic_order": "ferromagnetic"}, "notes_on_the_results": {"notes": ["Spin–orbit coupling is added to the collinear state by second variation. In r²SCAN the spin moments within atomic spheres are Ni1 0.93, Ni2 0.94, Ni3 0.38, Ni4 0.79, Ni5 0.62, Ga −0.03 μB. The magnetic atoms are taken to be those of Ni1, Ni2, Ni4 and Ni5.", "The easy axis is c. Spins at right angles to it, along a, cost 0.0126 meV per magnetic atom more, so K = 0.140 MJ/m³, to within about 0.031 from the k-points and how they are summed.", "In meV per magnetic atom, the energy along a less that along c is made of +0.0087 from spin–orbit coupling in second variation with smearing, +0.0056 from removing the smearing and −0.0017 from the dipolar fields between the atoms (without a sample's shape). Half the change in each element's spin–orbit energy is Ni +0.0087, Ga −0.0004, Ge +0.0010. That splits what two elements cause together equally between them, and would add up to the first part if second order were exact. The shares leave out what removing the smearing adds, so they are at best a rough guide to which element causes the anisotropy.", "Orbital moments are means over a site's atoms, projected on orthogonalised (Löwdin) atomic orbitals, in second variation, and positive where parallel to the atom's spin.", "The dipolar part is summed over the spin density of the run without spin–orbit coupling. It leaves out each atom's field on itself, taking an atom to be all the points that lie nearest to it.", "In its projected form, r²SCAN sees the spin density only along the direction that is being tested, so a tilt of the spins away from that direction has no exchange field. Symmetry lets the spins cant when they lie along some of these directions. The projected form leaves out the energy of that canting, which can exceed the whole anisotropy, and reverse its sign.", "By the DFT code's own check, the state without spin–orbit coupling may be unstable. No lower one was sought, and it could have another anisotropy.", "The finest k-mesh has 5,832 points. The directions' energies are summed on it by tetrahedra, which have no smearing but converge more slowly with the k-mesh. The density, the spin and orbital moments and the elements' shares have a Gaussian smearing of 0.1 eV. The PAW data and the cutoff, of 528 eV, are the defaults of the DFT code."]}, "run_times": {"this_property": ["r²SCAN single point (16 atoms, 216 k-points, spin-polarised): 49 s on 8 vCPUs (Intel Xeon).", "NumPy and SciPy, dipolar sum over the spin density: 20 s on 8 vCPUs (Intel Xeon).", "r²SCAN single point with force-theorem magnetic anisotropy, continued from the converged state, 2 runs (16 atoms, 216 k-points, spin-polarised): 6.2 min (1,728-point k-mesh for the non-self-consistent bands) and 11 min (5,832-point k-mesh for the non-self-consistent bands) on 8 vCPUs (Intel Xeon).", "Together these used 2.4 vCPU-hours."]}}